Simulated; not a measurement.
{"formula": "RbRhUSe3", "space_group": "Cmcm", "property": "magnetic ground state among collinear orders", "method": {"name": "r²SCAN+rVV10", "program": "dft", "known_error": "On compounds of Ce, Yb and the actinides in our tests, it told rightly whether a magnet has a net moment or is an antiferromagnet in 29 of 41, and gave moments to 30 of 43 that have no magnetic order. Its competing phases and elements may have used any of our builds. Put on one zero, their energies agreed within 0.13 meV per atom in nine of ten, but about one magnetic run in fifty ended in another state."}, "notes": ["The moments are spins alone, and a site's is that within a sphere whose radius is about 0.4 of its atom's shortest bond.", "A label such as Se1 counts that element's sites, in the structure's order.", "The values with spin–orbit coupling rest on a further run, with no atom moved and the spins started along c. All the others leave it out. A small change in an actinide's spin doesn't show that the coupling matters little.", "A partly filled 5f shell has several states in r²SCAN, and a calculation can end in one that is up to 0.1 eV per atom above the lowest, with another gap and another ranking of the magnetic orders.", "The moments on uranium are the spins alone, without the orbital moment, which opposes the spin and is usually as large or larger. The real moments on uranium, and their order, may be quite different, or they may vanish.", "r²SCAN puts the filled 5f levels of uranium too high and the empty ones too low, which can close a gap.", "r²SCAN+rVV10 can give a metal moments that are too large, or that the real one lacks, and can choose the wrong order."], "caution": "Some of these results are doubtful; see the notes after them.", "structure": {"cell": {"a": 3.823, "b": 15.72, "c": 10.404}, "sites": [["Rb", "4c", 0, 0.2544, 0.25], ["Rh", "4c", 0, 0.5293, 0.25], ["U", "4a", 0, 0, 0], ["Se", "4c", 0, 0.933, 0.25], ["Se", "8f", 0, 0.3727, 0.5569]], "relaxed_in": "r²SCAN+rVV10", "starting_structure": "a calculated one from the Alexandria database"}, "values": {"magnetic_order": "antiferromagnetic", "kind_of_order_is_decided_in_this_method": false, "net_moment_μB_per_formula_unit": 0.0, "site_moments_μB": {"Rh": [0.35, -0.35], "U": [1.61, -1.61], "Se1": [0.06, -0.06], "Se2": [0.09, -0.09]}, "with_spin_orbit": {"sizes_of_spin_moments_μB": {"Rh": 0.25, "U": 1.41}}, "without_it_on_the_same_k_points": {"sizes_of_spin_moments_μB": {"Rh": 0.24, "U": 1.61}}, "list_of_orders": [{"order": "the ground state's order (spins opposed in all of the Rh–U pairs at 3.26 Å, none of the U–U pairs at 3.82 Å, none at 5.20 Å and none of the Rh–U pairs at 7.84 Å)", "energy_meV_per_magnetic_atom": -0.9}, {"order": "Rh opposed to U (spins opposed in all of the Rh–U pairs at 3.26 Å, none of the U–U pairs at 3.82 Å, none at 5.20 Å and all of the Rh–U pairs at 7.84 Å)", "energy_meV_per_magnetic_atom": 0}, {"order": "spins opposed in none of the U–U pairs at 3.82 Å and all at 5.20 Å (0.1 μB on Rh)", "energy_meV_per_magnetic_atom": 14.6}]}, "ground_state": {"method": "r²SCAN+rVV10", "program": "dft", "energy_above_hull_meV_per_atom": 39}, "notes_on_the_results": {"notes": ["By their coarse meshes of k-points, the list's energies can be several meV off.", "The magnetic order is undecided, since the lowest states are too close to rank with confidence. One of them has a net moment of 1.1 μB per formula unit, and the values are for another. Spins are parallel out to 7.65 Å, and opposed in all of the U–U pairs at 8.09 Å and in none at 9.25 Å. The spins form alternating (010) layers, 7.9 Å apart.", "This is the lowest state found from 12 collinear starts. The list's distances and energies, per U, are from rougher runs with fewer k-points, on the structure relaxed from parallel spins. With the full k-points, and relaxed only where that promised a gain, this state lies 0.9 meV per U below the state that parallel spins led to. Relaxing this order promised next to no gain, so its structure is the one to which the parallel start relaxed. Some spins of a parallel start turned over by themselves, so there is no relaxed parallel state to compare with. The list leaves out further states, from +15.3 up."]}}